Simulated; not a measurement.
{"formula": "RbCoF3", "space_group": "Pm-3m", "property": "the optical frequencies, with the atoms that move in each", "method": {"name": "lattice dynamics at Γ, starting from the crystal as relaxed in rVV10", "program": "VASP 6.6.1", "run_in": "rVV10", "as_run": ["VASP calculated the vibrations at Γ from displacements in rVV10, for the relaxed crystal, in its magnetic order and averaged over that order's domains."], "in_general": "The harmonic frequencies at the zone centre of the primitive cell are calculated in the ground state's own method and magnetic order, for a metal or an insulator. They leave out the longitudinal shift, anharmonicity and the rest of the zone, so they can't show that a crystal is stable. Against 15 or more crystals' measurements, r²SCAN's and HSE06's highest frequency was typically 2 or 3% off, more if soft. Our DFT code gives the force constants, or VASP the forces on displaced atoms, from which our own scripts take them. The scripts impose the crystal's symmetry and the acoustic sum rule, and find the modes."}, "notes": ["VASP calculated the vibrations at Γ from displacements in rVV10, for the relaxed crystal, in its magnetic order and averaged over that order's domains."], "structure": {"cell": {"a": 4.149}, "sites": [["Rb", "1a", 0, 0, 0], ["Co", "1b", 0.5, 0.5, 0.5], ["F", "3c", 0, 0.5, 0.5]], "relaxed_in": "rVV10", "starting_structure": "a calculated one from the Materials Cloud three-dimensional crystals database, as copied in the data set Massive Atomic Diversity"}, "values": {"lowest_optical_vibration_at_Γ_in_cm⁻¹": 123, "highest_vibration_at_Γ_without_the_longitudinal_shift_in_cm⁻¹": 374}, "notes_on_the_results": {"notes": ["Optical vibrations at Γ in cm⁻¹, each with the element that has the largest share of its kinetic energy: 123 (×3, 56% Rb), 185 (×3, 100% F), 216 (×3, 71% F), 374 (×3, 86% F). In a polar crystal these are the transverse frequencies.", "Each element's frequency in cm⁻¹, if one of its atoms moved in every primitive cell, all in step, with the other atoms held, as a root mean square over sites and directions: Rb 96, Co 191 and F 252. The root mean square of all the frequencies at Γ, with the three acoustic ones as zero, is 217 cm⁻¹."]}, "run_times": {"this_calculation": ["VASP, rVV10 forces in one displaced cell for Γ phonons, 4 runs (10 atoms, 196 k-points, spin-polarised): 7.4 to 9.3 min each on 16 vCPUs, summing to 33 min."]}}